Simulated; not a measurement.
{"formula": "Y5PtBi2", "space_group": "Pnma", "property": "surface energy and work function", "of": {"face": "(1 0 0)", "termination": "Y, with Y at 0.20 Å and 2 Bi at 0.44 Å beneath it as cut"}, "method": {"name": "r²SCAN+rVV10 on a slab", "program": "dft", "known_error": "In our r²SCAN tests on four faces of Fe and Ni, work functions were 0.25 to 1.0 eV too low, and Fe's mean surface energy matched measurement; other magnets' are untested."}, "notes": ["The slab was started in the crystal's magnetic order, and no other was tried at the face.", "The surface stress is rough: in our test on one face of a metal, it went from 0.8 to 1.9 N/m with the mesh and the thickness.", "The cut breaks 16.6 Y–Bi (3.20 to 3.34 Å) and 2.8 Y–Y (3.72 Å) bonds per nm², for the two new faces together.", "The slab is bare and stoichiometric. A learned potential (PET-OMat) chose its cut and starting positions, from which r²SCAN+rVV10 relaxed it. A reconstruction may have been missed, and no other thickness was tried.", "The values leave out spin–orbit coupling."], "caution": "The crystal's structure or ground state is in some doubt; see the notes after the results.", "values": {"surface_energy_J_per_m2": 1.11, "work_function_eV": 3.29, "tensile_surface_stress_averaged_over_directions_N_per_m": 0.2, "outer_atoms_move_out_from_slab_middle_A": {"Y": -0.17}}, "structure": {"cell": {"a": 12.409, "b": 8.947, "c": 8.076}, "sites": [["Y", "4c", -0.0008, 0.25, 0.0493], ["Y", "4c", 0.2091, 0.25, 0.3342], ["Y", "4c", 0.3074, 0.25, 0.8671], ["Y", "8d", 0.0692, 0.0444, 0.6781], ["Pt", "4c", 0.4888, 0.25, 0.0781], ["Bi", "8d", 0.1734, 0.5077, 0.0625]], "relaxed_in": "r²SCAN+rVV10", "starting_structure": "a calculated one from the Materials Cloud three-dimensional crystals database, as copied in the data set Massive Atomic Diversity", "slab": {"atoms": 32, "thickness_A": 12.4, "surface_cell": {"a": 8.08, "b": 8.95, "gamma": 90.0}}}, "ground_state": {"method": "r²SCAN+rVV10", "program": "dft", "energy_above_hull_meV_per_atom": 0, "magnetic_order": "ferromagnetic", "kind_of_order_is_decided_in_this_method": false}, "notes_on_the_results": {"notes": ["The remaining notes are on the crystal's structure and ground state.", "The magnetic order is undecided, since a rougher run with opposed spins, which are slight within the atomic spheres, ended near or below parallel spins and wasn't followed up. DFT often gives a metal weak moments that the real one lacks, so this one's may not be real."]}, "run_times": {"this_property": ["The learned potential PET-OMat, first guess at the structure, which DFT may not use (32 atoms): 9 s on 4 vCPUs (Intel Xeon).", "The learned potential PET-OMat, screening and relaxations of candidate slabs, 3 runs (at most 96 atoms): from 34 s (1 face) to 3.2 min (12 faces) on 16 vCPUs (AMD EPYC), summing to 4.8 min.", "r²SCAN+rVV10 relaxation in a fixed cell, 3 runs (spin-polarised, cell with vacuum): from 2.4 min (32 atoms, 25 k-points, 5 steps) to 10 min (64 atoms, 15 k-points, 6 steps) on 16 vCPUs (AMD EPYC), summing to 19 min.", "r²SCAN+rVV10 single point, 6 runs (spin-polarised): from 2.2 min (32 atoms, 280 k-points) to 14 min (64 atoms, 35 k-points, cell with vacuum) on 16 vCPUs (AMD EPYC), summing to 30 min.", "Together these used 15 vCPU-hours.", "These runs were for 3 cuts of its faces together."]}}